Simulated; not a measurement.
{"formula": "KTl(SH)2", "space_group": "I4/m", "property": "Bader charges", "method": {"name": "r²SCAN, with Bader's analysis of the density", "program": "our DFT code", "known_error": "In our tests on over 100 crystals, our DFT code's and VASP's mean charges of an element differed by 0.01 e in the median, and by about 0.3 e at most, in perchlorates, where our DFT code's match a calculation with all the electrons."}, "notes": ["A Bader charge is not an oxidation state: in a salt it's usually smaller, and in an alloy it also counts how the atoms share the space.", "Our own script averages the atoms' charges, and gives any maximum of the density on a bond between two like atoms of a non-metal or metalloid to those atoms.", "The values leave out spin–orbit coupling.", "The remaining notes are on the crystal's structure and ground state.", "The gap in r²SCAN is typically 20 to 30% too narrow, by our tests.", "With spin–orbit coupling a gap in r²SCAN is usually too narrow, so it needn't be nearer the real one than the gap without."], "structure": {"cell": {"a": 7.62, "c": 8.756}, "sites": [["K", "4d", 0, 0.5, 0.25], ["Tl", "4e", 0, 0, 0.2121], ["H", "8h", 0.2552, 0.3849, 0], ["S", "8h", 0.2075, 0.7346, 0]], "relaxed_in": "r²SCAN", "starting_structure": "a calculated one, made by putting other elements into a structure from the Materials Project or the Crystallography Open Database and relaxing it with the learned potential PET-OMat"}, "values": {"mean_charges_e": {"K": 0.84, "Tl": 0.58, "H": -0.05, "S": -0.66}, "mean_basin_volumes_Å3": {"K": 21.1, "Tl": 31.5, "H": 6.4, "S": 30.9}}, "ground_state": {"method": "r²SCAN", "program": "our DFT code", "energy_above_hull_meV_per_atom": 10, "magnetic_order": "none"}, "run_times": {"this_property": ["Our DFT code, r²SCAN single point with Bader charges (12 atoms, 192 k-points): 33 s on 4 vCPUs (Intel Xeon)."]}}